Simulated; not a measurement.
{"formula": "RaFe2I8", "space_group": "P-1", "property": "electric field gradients and quadrupole couplings", "method": {"name": "r²SCAN+U+rVV10 (U = 2.5 eV on Fe)", "program": "dft", "known_error": "In our tests on 74 crystals, none a known magnet or with a U, 83 quadrupole couplings lay typically 10% from the measured ones, but small ones can be far off, and in four salts with nearly degenerate d orbitals Fe's Mössbauer splittings were mostly 1.6 to 3 times too large."}, "notes": ["The gradients are for atoms at rest. Vzz is the tensor's principal value of largest size. A coupling is the size of eQVzz/h, for the isotope's tabulated quadrupole moment Q (Stone, IAEA, INDC(NDS)-0833, 2021). A site's number counts its element's sites in the structure's order.", "Spin–orbit coupling is left out, which can move the gradients at and beside I. In our tests it moved some heavy elements' by next to nothing, and Bi's in Bi₂Se₃ by over half.", "We haven't compared a gradient at Ra with measurement, so the known error doesn't cover it.", "The gradients are those of the magnetic state, whose order, uneven filling of the orbitals or slight distortion can give a site a gradient or an asymmetry that the structure's symmetry forbids. Where it makes a site's atoms differ, the largest is given. An NQR line leaves out the hyperfine field of that order, which would split it.", "The remaining notes are on the crystal's structure and ground state.", "Nearly all the compounds of Ra from which the hull is built are copies of like elements' compounds, so a missing competing phase is likelier than usual.", "In our tests on five chlorides and bromides, the gap in r²SCAN with a U was up to 1.5 eV too narrow.", "With spin–orbit coupling a gap in r²SCAN+U+rVV10 is usually too narrow, so it needn't be nearer the real one than the gap without.", "r²SCAN+U+rVV10 can choose the wrong magnetic order, or give one to a crystal that really has none."], "caution": "The crystal's structure or ground state is in some doubt; see the notes after the results.", "values": {"sites": {"Ra": {"Vzz_1e21_V_per_m2": -4.17, "asymmetry": 0.55}, "Fe": {"Vzz_1e21_V_per_m2": 0.48, "asymmetry": 0.79}, "I1": {"Vzz_1e21_V_per_m2": 33.9, "asymmetry": 0.19, "Vzz_axis": "towards a neighbouring Fe", "isotope": "127I", "quadrupole_coupling_size_MHz": 564, "highest_NQR_line_MHz": 168}, "I2": {"Vzz_1e21_V_per_m2": 30.8, "asymmetry": 0.38, "Vzz_axis": "towards a neighbouring Fe", "isotope": "127I", "quadrupole_coupling_size_MHz": 513, "highest_NQR_line_MHz": 150}, "I3": {"Vzz_1e21_V_per_m2": 30.0, "asymmetry": 0.35, "Vzz_axis": "towards a neighbouring Fe", "isotope": "127I", "quadrupole_coupling_size_MHz": 499, "highest_NQR_line_MHz": 146}, "I4": {"Vzz_1e21_V_per_m2": 34.1, "asymmetry": 0.22, "Vzz_axis": "towards a neighbouring Fe", "isotope": "127I", "quadrupole_coupling_size_MHz": 567, "highest_NQR_line_MHz": 168}}}, "structure": {"cell": {"a": 7.795, "b": 8.05, "c": 8.479, "alpha": 73.34, "beta": 88.63, "gamma": 74.3}, "sites": [["Ra", "1a", 0, 0, 0], ["Fe", "2i", 0.3421, 0.3738, 0.8065], ["I", "2i", 0.184, 0.7121, 0.7377], ["I", "2i", 0.1922, 0.2343, 0.6313], ["I", "2i", 0.3335, 0.2041, 0.1099], ["I", "2i", 0.3356, 0.6486, 0.2768]], "relaxed_in": "r²SCAN+U+rVV10 (U = 2.5 eV on Fe)", "starting_structure": "a guess, made by putting other elements into another crystal's structure, with its cell estimated from like compounds, by learned potentials and a fit to DFT's volumes"}, "ground_state": {"method": "r²SCAN+U+rVV10", "program": "dft", "energy_above_hull_meV_per_atom": 89, "magnetic_order": "antiferromagnetic"}, "notes_on_the_results": {"notes": ["By Löwdin's projections, I1's p orbital along the axis of Vzz holds 1.66 electrons, and the two across it 1.87 each on average; I2's p orbital along the axis of Vzz holds 1.66 electrons, and the two across it 1.85 each on average; I4's p orbital along the axis of Vzz holds 1.65 electrons, and the two across it 1.86 each on average. These counts move charge from anions to cations, so they compare only between sites with like neighbours, and to about 0.03 electron. In our tests such counts followed large changes of a gradient, but not always those of about 10%.", "The remaining notes are on the crystal's structure and ground state.", "The crystal's relaxation began in space group C2/m with 11 atoms in the primitive cell, and didn't keep that symmetry.", "The pattern of the opposed spins is in doubt, since the order that was lowest in rougher runs seems to lack a change of structure by which the ground state gained.", "The ground state's band edges weren't searched for again with spin–orbit coupling, so its gap with that may be too wide."]}, "run_times": {"this_property": ["r²SCAN+U+rVV10 single point with electric field gradients (22 atoms, 60 k-points, spin-polarised): 5.2 min on 16 vCPUs (Intel Xeon).", "r²SCAN+U+rVV10 single point (22 atoms, 60 k-points, spin-polarised): 5.4 min on 16 vCPUs (Intel Xeon).", "Together these used 2.8 vCPU-hours."]}}